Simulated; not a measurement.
{"material": "amorphous SiO₂/largely crystalline HfO₂ with an oxide layer of 75% Sn and 25% Tc", "family": "dipole layers between amorphous silica and largely crystalline hafnia", "design": {"dopant": "Tc", "codopant": "Sn", "share": 75}, "added_cations_1e14_per_cm2": {"Sn": 5.44, "Tc": 1.81}, "method": "Learned potentials made this structure. NEP89 quenched the two films, and PET-MAD relaxed them, and then, with every mass set to 25 u, melted the middle of the stack at 5000 K, held it at 3200 K for 4.5 ps, cooled it to 1400 K in 9 ps and then to 100 K, and relaxed it. r²SCAN at 500 eV (PAW, Γ point, dipole correction) then relaxed it for up to 12 steps, towards 0.12 eV/Å. Atoms tagged 0 stayed where the potentials put them, and those tagged 2 moved as one body. The undoped stacks' and crystalline oxides' values were calculated beforehand in the DFT code, with the same PAW files. A threshold shift is the vacuum step of a blank, which is the same stack with a layer of HfO₂, less this stack's. In trials with Tc alone, no chain of bonds joined the silica to the hafnia in 8 of 11 cells. The shift of such a cell is that of two separate faces with the oxide between them, and not of a bonded gate stack.", "check_against_measurements": "This method missed its check: for six elements, differences between mean shifts were 0.32 V off, where 0.25 was allowed and predicting no change gives 0.44. That supports a large change's direction, and not its size. The other quantities are unchecked. No measured shift was compared for Sn. No measured shift was compared for Tc.", "limits": "There is no silicon channel, gate metal or fixed charge, and the layer was put at the interface by hand. The potentials have no explicit long-range electrostatics. PET-MAD's energies favour large dipoles more than r²SCAN's do, so it probably exaggerates differences between layers. The slab's free faces can set its gap. The melt's height is fixed by an assumed volume for each oxide, which the added thickness mostly repeats.", "note": "This is one small glass. Its step scatters from glass to glass by 0.6 to 1.2 V, depending on the layer, so only the mean of many is a prediction. A state's shares are as the DFT code divides it among the atoms, and another division would give other shares.", "zero_of_the_shifts": "The blank only adds HfO₂ to HfO₂, which should shift nothing, yet its vacuum step lies 0.26 ± 0.05 V from that of the stack with no layer, for an unknown cause. So the zero of these shifts is unsure by about that much, and those from the blank were mostly more negative than the measured ones.", "threshold_shift_of_all_cells_V": {"mean": 0.016, "standard_error": 0.079, "cells": 110, "mean_from_the_stack_with_no_layer": 0.303}, "left_out_of_the_mean_because": "the gap was under 0.2 eV", "r2SCAN": {"vacuum_step_hafnia_less_silica_eV": -2.527, "slab_gap_eV": 0.027, "highest_filled_state_shares": {"Si": 0.05, "O": 0.94, "Hf": 0.0, "Sn": 0.0, "Tc": 0.0}, "lowest_empty_state_shares": {"Si": 0.02, "O": 0.47, "Hf": 0.0, "Sn": 0.05, "Tc": 0.45}, "threshold_shift_V": 0.445, "largest_force_left_eV_per_angstrom": 0.077, "dopants": {"Sn": {"effective_coordination_number": 4.9, "oxygen_bond_angstrom": 2.019, "share_of_its_oxygens_on_Si": 0.5, "share_of_its_oxygens_on_Hf": 0.33}, "Tc": {"effective_coordination_number": 3.86, "oxygen_bond_angstrom": 1.717, "share_of_its_oxygens_on_Si": 0.12, "share_of_its_oxygens_on_Hf": 0.25}}, "Si_O_Si_bridges": 41, "oxygens_on_one_Si": 14, "O_O_bonds": 0}, "structure_from_the_learned_potentials": {"cell_angstrom": [10.5, 10.5, 30.0], "elements": "Si Si Si O O Si O Si O O O O O Si O Si O Si O O O Si O O Si O O O O O Si Si Si O Si Si O Si O O O O Si O Si O O O O O Si Si O O O Si Si O O O Si O O Si O O O O O O O O Hf O O O Hf O O O O O O O O O O O Hf Hf O O O O Hf O Hf Hf Hf Hf Hf O O O O Hf O Hf O Hf Hf O O O O Hf O O Hf O Hf Hf Hf O O Hf Hf O Hf Hf O O O O Hf O O O O O O O O O O O Sn O O O Sn O O O O Tc O O O O O Sn Tc Sn O O Sn O O Sn O", "tags": "100000100111101010100010000011111100110000011010001111111110111101101000122212212212222111111221112121211212122211211122211221112212212111221221111111111111111111111111111", "positions_angstrom": [[3.39, 4.914, 11.344], [4.351, 6.326, 8.79], [2.448, 8.462, 7.941], [2.838, 4.144, 6.101], [7.627, 9.33, 5.244], [5.653, 1.527, 7.691], [5.201, 0.709, 9.014], [7.677, 0.293, 5.938], [6.146, 0.677, 6.371], [1.935, 7.374, 14.338], [2.002, 1.244, 17.016], [3.926, 6.104, 10.357], [4.525, 3.744, 11.609], [7.079, 5.138, 6.044], [8.453, 0.678, 12.022], [1.261, 4.443, 6.351], [2.992, 1.023, 10.365], [0.442, 7.311, 6.292], [6.041, 1.352, 13.223], [1.574, 8.473, 6.558], [0.241, 3.421, 5.55], [9.214, 2.897, 5.866], [3.112, 5.525, 12.831], [8.537, 1.519, 5.207], [8.112, 7.9, 5.874], [5.745, 7.101, 8.632], [7.882, 7.853, 7.494], [10.353, 6.924, 7.743], [9.743, 4.577, 9.761], [0.606, 0.985, 11.453], [0.707, 8.202, 10.443], [9.664, 0.343, 10.964], [9.731, 9.976, 14.765], [0.513, 6.588, 10.128], [7.291, 6.694, 8.484], [4.309, 4.074, 6.78], [10.434, 6.516, 15.688], [7.64, 1.019, 13.386], [3.362, 9.729, 8.289], [4.557, 2.524, 7.092], [8.149, 4.062, 5.482], [8.451, 0.153, 7.356], [8.473, 1.536, 8.224], [10.001, 9.233, 10.838], [3.951, 10.425, 9.605], [7.405, 5.312, 7.635], [1.329, 8.723, 9.08], [3.285, 7.091, 7.856], [7.002, 2.208, 8.294], [9.685, 7.836, 5.439], [3.802, 4.707, 15.963], [0.317, 7.133, 14.239], [8.11, 6.626, 9.838], [10.476, 9.974, 19.058], [0.033, 6.291, 12.898], [2.192, 0.972, 11.769], [3.329, 6.747, 13.858], [9.175, 1.086, 9.626], [0.256, 0.528, 14.078], [4.376, 4.826, 8.214], [3.305, 8.848, 11.979], [8.164, 10.392, 14.437], [4.238, 9.246, 10.703], [0.033, 5.606, 8.761], [0.984, 4.418, 7.971], [1.97, 4.331, 10.882], [6.114, 4.11, 14.149], [9.368, 2.627, 7.464], [8.266, 2.404, 14.1], [7.318, 6.586, 5.309], [1.026, 5.926, 5.713], [5.529, 4.662, 5.854], [3.964, 8.153, 19.283], [3.718, 6.411, 22.97], [6.206, 1.165, 24.729], [3.718, 9.911, 22.972], [6.499, 2.888, 20.684], [6.248, 6.412, 22.773], [1.001, 6.407, 22.794], [5.06, 1.134, 21.134], [6.205, 4.663, 24.727], [3.406, 1.158, 24.79], [8.169, 6.272, 19.22], [8.645, 8.159, 24.793], [0.96, 4.658, 24.75], [6.205, 8.168, 24.723], [8.975, 2.904, 22.978], [0.059, 2.51, 19.048], [6.46, 9.909, 20.681], [4.019, 4.674, 19.282], [7.602, 8.139, 20.828], [2.604, 9.952, 19.025], [2.482, 2.197, 12.874], [6.247, 9.918, 22.769], [2.257, 6.409, 24.373], [7.836, 8.118, 17.452], [1.304, 6.468, 20.595], [9.098, 4.503, 19.34], [10.093, 1.156, 23.273], [1.266, 9.866, 20.702], [7.498, 9.91, 24.357], [2.415, 4.699, 20.809], [1.002, 9.91, 22.792], [2.214, 4.781, 16.457], [5.082, 10.007, 19.184], [2.257, 2.907, 24.373], [5.135, 4.606, 21.087], [10.09, 4.656, 23.275], [5.072, 8.247, 21.073], [7.498, 6.409, 24.36], [2.257, 9.909, 24.374], [8.974, 9.907, 22.976], [10.339, 8.233, 21.113], [2.432, 8.132, 20.778], [6.25, 2.908, 22.77], [1.328, 2.968, 20.663], [0.144, 4.748, 17.968], [7.61, 1.166, 21.048], [7.498, 2.906, 24.359], [3.405, 8.159, 24.789], [4.836, 4.661, 23.254], [9.056, 1.116, 19.626], [6.605, 6.324, 20.696], [1.002, 2.903, 22.791], [3.721, 2.91, 22.974], [8.972, 8.198, 19.32], [3.874, 1.171, 19.453], [5.184, 6.428, 19.31], [4.835, 8.162, 23.251], [4.838, 1.161, 23.253], [8.513, 5.325, 14.241], [0.961, 8.16, 24.75], [8.644, 4.656, 24.791], [7.935, 10.012, 19.195], [10.091, 8.159, 23.275], [7.65, 4.562, 20.92], [7.999, 2.809, 19.126], [0.142, 3.105, 15.633], [0.962, 1.16, 24.75], [8.648, 1.155, 24.792], [10.366, 4.65, 20.937], [8.975, 6.408, 22.981], [3.404, 4.66, 24.788], [4.104, 6.08, 15.122], [6.352, 10.364, 16.565], [2.394, 1.213, 20.843], [4.632, 2.818, 13.329], [2.046, 8.226, 17.067], [6.447, 8.095, 15.03], [2.654, 6.326, 18.877], [1.199, 3.084, 17.319], [2.602, 3.032, 18.91], [0.19, 7.098, 18.942], [3.773, 3.35, 15.026], [4.101, 7.938, 13.052], [7.72, 3.992, 14.818], [4.614, 4.622, 17.32], [4.909, 8.115, 17.342], [9.988, 9.966, 16.369], [7.67, 4.024, 16.499], [2.818, 10.251, 12.635], [1.156, 6.425, 17.243], [6.399, 8.683, 16.597], [0.166, 4.94, 11.487], [1.9, 8.16, 11.544], [10.155, 3.421, 12.598], [1.223, 9.971, 17.365], [10.037, 8.549, 14.083], [10.363, 1.095, 21.17], [0.638, 2.418, 13.9], [5.111, 2.8, 19.213]]}, "structure_after_r2SCAN": {"cell_angstrom": [10.5, 10.5, 30.0], "elements": "Si Si Si O O Si O Si O O O O O Si O Si O Si O O O Si O O Si O O O O O Si Si Si O Si Si O Si O O O O Si O Si O O O O O Si Si O O O Si Si O O O Si O O Si O O O O O O O O Hf O O O Hf O O O O O O O O O O O Hf Hf O O O O Hf O Hf Hf Hf Hf Hf O O O O Hf O Hf O Hf Hf O O O O Hf O O Hf O Hf Hf Hf O O Hf Hf O Hf Hf O O O O Hf O O O O O O O O O O O Sn O O O Sn O O O O Tc O O O O O Sn Tc Sn O O Sn O O Sn O", "tags": "100000100111101010100010000011111100110000011010001111111110111101101000122212212212222111111221112121211212122211211122211221112212212111221221111111111111111111111111111", "positions_angstrom": [[3.311, 4.913, 11.326], [4.351, 6.326, 8.79], [2.448, 8.462, 7.941], [2.838, 4.144, 6.101], [7.627, 9.33, 5.244], [5.653, 1.527, 7.691], [5.187, 0.722, 9.023], [7.677, 0.293, 5.938], [6.146, 0.677, 6.371], [1.752, 7.361, 14.33], [1.672, 1.221, 16.952], [3.881, 6.094, 10.348], [4.472, 3.796, 11.69], [7.079, 5.138, 6.044], [8.394, 0.658, 11.995], [1.261, 4.443, 6.351], [2.941, 1.011, 10.347], [0.442, 7.311, 6.292], [5.919, 1.333, 13.138], [1.574, 8.473, 6.558], [0.241, 3.421, 5.55], [9.214, 2.897, 5.866], [2.908, 5.559, 12.768], [8.537, 1.519, 5.207], [8.112, 7.9, 5.874], [5.745, 7.101, 8.632], [7.882, 7.853, 7.494], [10.353, 6.924, 7.743], [9.694, 4.574, 9.698], [0.546, 0.935, 11.475], [0.662, 8.188, 10.413], [9.607, 0.309, 10.945], [9.532, 9.895, 14.655], [0.521, 6.565, 10.111], [7.291, 6.694, 8.484], [4.309, 4.074, 6.78], [10.183, 6.536, 15.598], [7.514, 0.991, 13.321], [3.362, 9.729, 8.289], [4.557, 2.524, 7.092], [8.149, 4.062, 5.482], [8.451, 0.153, 7.356], [8.473, 1.536, 8.224], [9.936, 9.204, 10.788], [3.934, 10.43, 9.606], [7.405, 5.312, 7.635], [1.329, 8.722, 9.079], [3.285, 7.091, 7.856], [7.002, 2.208, 8.294], [9.685, 7.836, 5.439], [3.532, 4.674, 15.91], [0.141, 7.105, 14.147], [8.12, 6.645, 9.826], [10.089, 9.958, 18.938], [-0.088, 6.204, 12.848], [2.14, 0.967, 11.747], [3.147, 6.741, 13.828], [9.169, 1.092, 9.621], [0.103, 0.473, 14.096], [4.376, 4.826, 8.214], [3.236, 8.859, 11.975], [7.972, 10.321, 14.354], [4.194, 9.25, 10.713], [0.027, 5.603, 8.741], [0.984, 4.418, 7.971], [1.925, 4.269, 10.834], [6.014, 3.918, 14.448], [9.368, 2.627, 7.464], [8.15, 2.344, 14.079], [7.318, 6.586, 5.309], [1.026, 5.926, 5.713], [5.529, 4.662, 5.854], [3.527, 8.142, 19.116], [3.269, 6.395, 22.84], [5.756, 1.149, 24.599], [3.269, 9.895, 22.842], [6.098, 2.859, 20.562], [5.798, 6.396, 22.642], [0.551, 6.391, 22.663], [4.63, 1.101, 21.014], [5.755, 4.646, 24.597], [2.957, 1.141, 24.66], [7.749, 6.263, 19.07], [8.196, 8.143, 24.663], [0.511, 4.642, 24.62], [5.756, 8.152, 24.592], [8.526, 2.888, 22.848], [-0.351, 2.459, 18.88], [6.022, 9.882, 20.544], [3.627, 4.651, 19.191], [7.169, 8.114, 20.701], [2.203, 9.962, 18.96], [2.367, 2.193, 12.852], [5.798, 9.902, 22.638], [1.808, 6.392, 24.243], [7.502, 8.123, 17.291], [0.863, 6.423, 20.475], [8.658, 4.48, 19.101], [9.643, 1.14, 23.143], [0.849, 9.849, 20.597], [7.049, 9.893, 24.227], [1.98, 4.672, 20.735], [0.553, 9.893, 22.662], [1.931, 4.752, 16.363], [4.669, 10.0, 19.028], [1.808, 2.891, 24.242], [4.723, 4.589, 20.973], [9.64, 4.64, 23.145], [4.622, 8.264, 20.944], [7.049, 6.393, 24.23], [1.808, 9.892, 24.243], [8.525, 9.891, 22.846], [9.895, 8.217, 20.991], [1.986, 8.099, 20.624], [5.8, 2.891, 22.64], [0.878, 2.963, 20.536], [-0.146, 4.729, 17.892], [7.186, 1.132, 20.923], [7.048, 2.889, 24.229], [2.956, 8.142, 24.659], [4.387, 4.645, 23.124], [8.635, 1.086, 19.495], [6.193, 6.305, 20.569], [0.553, 2.886, 22.661], [3.271, 2.894, 22.844], [8.565, 8.17, 19.204], [3.452, 1.166, 19.345], [4.757, 6.432, 19.212], [4.386, 8.146, 23.121], [4.388, 1.145, 23.123], [8.322, 5.251, 14.128], [0.512, 8.144, 24.62], [8.195, 4.639, 24.661], [7.524, 9.977, 19.076], [9.642, 8.143, 23.145], [7.234, 4.542, 20.74], [7.578, 2.762, 19.006], [-0.122, 3.089, 15.489], [0.512, 1.144, 24.62], [8.198, 1.139, 24.662], [9.912, 4.625, 20.759], [8.526, 6.392, 22.851], [2.955, 4.644, 24.658], [3.898, 6.032, 15.079], [5.986, 10.345, 16.365], [1.957, 1.214, 20.733], [4.543, 2.808, 13.369], [1.806, 8.202, 17.136], [6.128, 8.044, 14.884], [2.25, 6.256, 18.785], [0.856, 3.065, 17.212], [2.201, 3.031, 18.817], [-0.209, 7.089, 18.805], [3.534, 3.315, 14.984], [3.964, 7.929, 13.074], [7.71, 3.927, 14.906], [4.315, 4.593, 17.284], [4.599, 8.085, 17.21], [9.726, 9.797, 16.263], [7.845, 4.065, 16.604], [2.782, 10.27, 12.635], [0.856, 6.4, 17.166], [6.063, 8.664, 16.434], [0.114, 4.882, 11.423], [1.822, 8.187, 11.55], [10.029, 3.362, 12.491], [0.897, 9.942, 17.295], [9.857, 8.506, 13.914], [9.924, 1.087, 21.045], [0.483, 2.343, 13.795], [4.705, 2.768, 19.114]]}, "run_times": ["melt and quench of 2 cells with the learned potential PET-MAD, 64 runs (171 atoms): 4,347 to 7,940 s each on 4 vCPUs (AMD EPYC).", "r²SCAN relaxation, 126 runs (171 atoms): 133 to 1,594 s each on 16 vCPUs (AMD EPYC, Intel Xeon).", "HSE06 single point, 4 runs (171 atoms): 742 to 1,314 s each on 16 vCPUs (AMD EPYC)."]}